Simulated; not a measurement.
{"formula": "SrRhGe", "space_group": "P2_13", "property": "optical response and colour of a metal", "method": {"name": "r²SCAN", "program": "dft", "known_error": "In our tests on 21 metals, its reflectance near 633 nm missed the measured one by 4 percentage points in the median, but by 19 to 28 in copper, TiN and AuAl₂, and in an earlier test by 38 in VN."}, "notes": ["The spectrum is that of independent particles, without local fields or spin–orbit coupling. The free electrons' damping isn't calculated, but taken as 0.1 eV. The transitions between bands are smeared by 0.1 eV, and their lifetimes, which would smooth peaks and dips, are left out.", "A reflectance is a flat surface's at normal incidence, and the colour is that of its mirror reflection in daylight. They and ε are means over polarisations. The film is free-standing and has that mean ε, and the sunlight is AM1.5G. The sphere is far smaller than the wavelength, and a value for a range is a mean over photon energy.", "The lowest plasmon is taken as the first energy at which ε₁ rises through zero with an ε₂ under 2, or under 5 if that zero is sharp. The strongest peak of energy loss can lie far higher. Over 8 eV ε₁ often grazes zero, so the plasmon can be many eV wide, and another zero could have counted. Its energy hasn't been tested against measurement."], "structure": {"cell": {"a": 6.585}, "sites": [["Sr", "4a", 0.1075, 0.1075, 0.1075], ["Rh", "4a", 0.8368, 0.8368, 0.8368], ["Ge", "4a", 0.4084, 0.4084, 0.4084]], "relaxed_in": "r²SCAN", "starting_structure": "a calculated one from the Alexandria database"}, "values": {"unscreened_plasma_energy_of_free_electrons_eV": 3.53, "lowest_plasmon_eV": 11.66, "interband_onset_eV": null, "reflectance_percent": {"450 nm": 53, "550 nm": 54, "633 nm": 54, "650 nm": 54}, "permittivity_at_633_nm": {"ε1": -1.6, "ε2": 18}, "interband_ε2": {"0.5 eV": 25, "0.75 eV": 18, "1 eV": 14, "1.25 eV": 17, "1.5 eV": 19, "2 eV": 17, "3 eV": 7.3, "5 eV": 4.8}, "plasmonic_quality_−ε1/ε2_at_633_nm": 0.09, "colour_CIELAB": {"L*": 78, "a*": -1, "b*": 1, "C*": 2}, "sunlight_absorbed_by_an_opaque_piece_percent": 47, "daylight_through_a_10_nm_film_percent": 29, "absorption_of_a_small_sphere_in_water_um2_per_um3": {"400 to 700 nm": 23, "700 to 1350 nm": 7.3}, "mean_interband_ε2_from_800_to_2500_nm": 17}, "ground_state": {"method": "r²SCAN", "program": "dft", "energy_above_hull_meV_per_atom": 49, "magnetic_order": "none"}, "notes_on_the_results": {"notes": ["The mean ε₁ first rises through zero at 1.05 eV, but with an ε₂ of 15 that is too damped to count as a plasmon. The lowest zero that is sharp, or has little loss, is the plasmon at 11.66 eV.", "Up to 8 eV, the mean ε₂ of the transitions between bands has local peaks of 20 at 1.4 eV and 6.0 at 4.2 eV. It is already over 1 at 0.3 eV, the lowest energy that is looked at, so no onset is given. A clear window, in which it stays under 1 just above the plasmon, is looked for only where the plasmon lies under 5 eV.", "Between 0.5 and 5 eV, a small sphere of it in water absorbs with its most prominent peak at 3.48 eV, where its cross-section for each volume is 68 μm² per μm³ and ε is −1.5 + 4.6i. The sphere's plasmon needs ε₁ near −3.5 and a small ε₂.", "The remaining notes are on the crystal's structure and ground state.", "The crystal lies 49 meV per atom above another structure of this formula, one from OQMD in space group P4/nmm."]}, "run_times": {"this_property": ["r²SCAN single point with independent-particle optics (12 atoms, 250 k-points, 204 bands, k·p interpolation between the k-points): 2.3 min on 4 vCPUs (Intel Xeon)."]}}